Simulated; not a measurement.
{"material": "amorphous Sc₂O₃", "defect": "C in place of Sc", "method": "These results are calculated by density functional theory, in the hybrid HSE06 unless a key names another functional. The film is modelled by 6 periodic cells, with no surface, which were chosen from 11 for a low energy and a wide gap. First the learned potential PET-MAD-S 1.6 quenched them from the melt at about 300 K/ps, with springs to keep hot anions from pairing. r²SCAN then aged each by keeping whichever of over 100 local disturbances lowered it, and r²SCAN+rVV10 relaxed it to zero stress. Plain r²SCAN then relaxed its atoms once more. Each site is a random Sc atom of a cell. The film only relaxes about the defect, and isn't melted or annealed with it, so an impurity that was there during growth may be bonded otherwise. Our plane-wave PAW DFT code relaxed each charge at fixed volume and spin, first in r²SCAN (500 eV) from distorted starts and from the neighbouring charges' structures, and then in HSE06 (450 eV) from the best of those, at Γ. Spin–orbit coupling and zero-point motion are left out. Charged cells have Kumagai and Oba's correction, and vertical levels that of Gake et al., both in our own code, with the film's dielectric constants from perturbation theory in r²SCAN, at Γ in one to three of its cells.", "known_error": "In our tests, mostly on vacancies, H and main-group guests in oxides and nitrides, a site's thermodynamic level in HSE06 moved by 0.05 eV in VASP at the same structures (root mean square), by 0.2 in a cell four times as large, and by 0.2 with 60% more starts, which moved a mean of six sites by 0.1. Most hardly moved, and a few by 1 eV or more. Those starts moved HSE06's vertical levels by 0.4 eV, and formation energies in both HSE06 and r²SCAN by 0.2, apart from two sites in Si₃N₄. Where we compared them, HSE06's gaps of such cells lay from about 1.5 eV under measured ones (SiO₂ and AlN) to about 1 over (Nb₂O₅), so whether a level near an edge is in a real film's gap isn't settled.", "check_against_measurements": "In HSE06, eleven vertical levels in amorphous oxides were 0.9 eV from measured absorption, photoemission and detrapping energies (root mean square), which misses our bar of 0.6, though an absorption also has the attraction that these leave out. The error in a change was 1.2 eV, against 2.1 for predicting none. HSE06's thermodynamic levels in two silicate glasses failed against redox potentials in melts: under 80% of pairs were in order, and changes were worse than predicting none. A melt compensates each charge and these cells don't, and the errors follow the defect's charge, by about 1 eV for each unit.", "definitions": "A level is the Fermi level at which two relaxed charges are equal in energy, whatever barrier lies between them. A vertical level keeps the atoms of its first charge, and has no attraction between electron and hole. Each method's edges are its own highest filled and lowest empty levels of the same cell with nothing added. They can be tail states, and they and the film's own traps can lie on the miscoordinated atoms that a fast quench leaves. U is the level at which a charge gains an electron less that at which it loses one. It is given only at sites where every carrier is on or beside the defect, and the spin on the C changes in both steps with no bond between anions made or broken, so its mean needn't be the difference of the mean levels. A carrier counts as spread if under about half of it lies in a sphere of 15 atoms' volume. So small a cell can't hold a shallow, hydrogen-like state. A state with no unpaired electron is spin-restricted. Each method has its own state of each charge, which is the lowest that it found, except that one with a spread carrier has to be 0.7 eV lower to count, and one with a carrier trapped elsewhere 0.5 eV. Charges that weren't tried can be lower, as the film itself can trap further carriers. A bond is any contact within 0.45 Å of the covalent radii's sum that no third atom bridges at over 80°. Formation energies have the Fermi level at the method's own valence edge, and exchange atoms with graphite and hcp Sc. They leave out what the glass itself gained, where undoing the defect shows a gain. If the C held all the change, its formal valence would be the charge plus 3.", "charges_tried": ["+1", "0", "−1"], "sites": 6, "levels": [{"charges": "+1/0", "above_valence_edge_in_hse06_ev": {"mean": 4.56, "standard_deviation": 0.22, "sites": 6}, "below_conduction_edge_in_hse06_ev": {"mean": 0.93, "standard_deviation": 0.3, "sites": 6}, "above_valence_edge_by_site_in_hse06_ev": [4.78, 4.17, 4.45, 4.56, 4.72, 4.66], "above_valence_edge_where_all_carriers_are_on_or_beside_the_defect_in_hse06_ev": {"mean": 4.53, "standard_deviation": 0.24, "sites": 5}, "above_valence_edge_in_r2scan_ev": {"mean": 3.64, "standard_deviation": 0.2, "sites": 6}, "notes_on_hse06": ["At 1 of the 6 sites a carrier lies mainly on the film's atoms beyond the defect's first neighbours at charge 0, in a trap that the film has anyway or that the defect made."]}, {"charges": "0/−1", "above_valence_edge_in_hse06_ev": {"mean": 3.35, "standard_deviation": 0.53, "sites": 6}, "below_conduction_edge_in_hse06_ev": {"mean": 2.13, "standard_deviation": 0.51, "sites": 6}, "above_valence_edge_by_site_in_hse06_ev": [3.65, 3.32, 3.63, 2.84, 2.65, 4.03], "above_valence_edge_where_all_carriers_are_on_or_beside_the_defect_in_hse06_ev": {"mean": 3.22, "standard_deviation": 0.46, "sites": 5}, "above_valence_edge_in_r2scan_ev": {"mean": 2.51, "standard_deviation": 0.51, "sites": 6}, "notes_on_hse06": ["At 1 of the 6 sites a carrier lies mainly on the film's atoms beyond the defect's first neighbours at charge 0, in a trap that the film has anyway or that the defect made."]}, {"charges": "+1/−1", "above_valence_edge_in_hse06_ev": {"mean": 3.95, "standard_deviation": 0.29, "sites": 6}, "below_conduction_edge_in_hse06_ev": {"mean": 1.53, "standard_deviation": 0.31, "sites": 6}, "above_valence_edge_by_site_in_hse06_ev": [4.21, 3.75, 4.04, 3.7, 3.68, 4.35], "above_valence_edge_in_r2scan_ev": {"mean": 3.08, "standard_deviation": 0.28, "sites": 6}}], "vertical_levels": [{"from_charge": "0", "to_charge": "+1", "above_valence_edge_in_hse06_ev": {"mean": 2.09, "standard_deviation": 0.25, "sites": 5}, "below_conduction_edge_in_hse06_ev": {"mean": 3.39, "standard_deviation": 0.34, "sites": 5}, "above_valence_edge_by_site_in_hse06_ev": [2.05, 1.84, 1.88, 2.28, 2.41, null], "notes_on_hse06": ["At 1 of the 6 sites there is no value, as a carrier lay away from the defect, the orbital nearest the gap wasn't the defect's, the changed state wasn't found on it, or a calculation failed. The mean leaves such sites out."]}, {"from_charge": "0", "to_charge": "−1", "above_valence_edge_in_hse06_ev": {"mean": 5.26, "sites": 1}, "below_conduction_edge_in_hse06_ev": {"mean": 0.41, "sites": 1}, "above_valence_edge_by_site_in_hse06_ev": [null, 5.26, null, null, null, null], "notes_on_hse06": ["At 5 of the 6 sites there is no value, as a carrier lay away from the defect, the orbital nearest the gap wasn't the defect's, the changed state wasn't found on it, or a calculation failed. The mean leaves such sites out."]}, {"from_charge": "−1", "to_charge": "0", "above_valence_edge_in_hse06_ev": {"mean": 0.76, "standard_deviation": 0.31, "sites": 6}, "below_conduction_edge_in_hse06_ev": {"mean": 4.72, "standard_deviation": 0.34, "sites": 6}, "above_valence_edge_by_site_in_hse06_ev": [0.9, 0.31, 0.62, 1.01, 0.6, 1.15]}], "u_by_charge_in_hse06_ev": {"0": {"mean": -1.32, "standard_deviation": 0.55, "sites": 5}}, "states_in_hse06": [{"charge": "+1", "sites_where_it_is_the_lowest_of_the_charges_tried_somewhere_in_the_gap": 6, "sites_by_unpaired_electrons": {"0": 6}, "bonds_of_the_added_C": {"O": {"mean_number": 3.0, "mean_length_angstrom": 1.28}}, "formation_energy_in_r2scan_ev": {"mean": 5.33, "standard_deviation": 0.96, "sites": 6}}, {"charge": "0", "sites_by_where_its_carriers_lie": {"on or beside the defect": 5, "some trapped elsewhere in the film": 1}, "sites_where_it_is_the_lowest_of_the_charges_tried_somewhere_in_the_gap": 0, "sites_by_unpaired_electrons": {"1": 6}, "sites_by_element_with_most_spin": {"C": 5, "Sc": 1}, "the_guests_spin_and_bonds_are_of": "the 5 of these sites with no carrier elsewhere", "spin_on_the_added_C_where_the_state_has_unpaired_electrons": {"mean": 0.61, "standard_deviation": 0.06, "sites": 5}, "bonds_of_the_added_C": {"O": {"mean_number": 3.0, "mean_length_angstrom": 1.37}}, "formation_energy_in_r2scan_ev": {"mean": 8.97, "standard_deviation": 0.83, "sites": 6}}, {"charge": "−1", "sites_by_where_its_carriers_lie": {"on or beside the defect": 6}, "sites_where_it_is_the_lowest_of_the_charges_tried_somewhere_in_the_gap": 6, "sites_by_unpaired_electrons": {"0": 6}, "bonds_of_the_added_C": {"O": {"mean_number": 2.0, "mean_length_angstrom": 1.3}, "Sc": {"mean_number": 0.8, "mean_length_angstrom": 2.43}}, "formation_energy_in_r2scan_ev": {"mean": 11.48, "standard_deviation": 0.83, "sites": 6}}], "film": {"cells": 6, "atoms_in_a_cell": {"O": 63, "Sc": 42}, "atoms_of_all_its_cells_by_number_of_bonds_in_r2scan": {"O": {"3": 54, "4": 289, "5": 35}, "Sc": {"5": 50, "6": 171, "7": 31}}, "density_in_r2scan_rvv10_g_per_cm3": 3.82, "static_dielectric_constant_in_r2scan": 20.23, "electronic_dielectric_constant_in_r2scan": 4.37, "gap_in_hse06_ev": 5.48, "gap_in_r2scan_ev": 4.2, "cells_found_to_trap_one_hole_stably_with_nothing_added_in_hse06": "6 of 6", "level_of_that_hole_above_valence_edge_in_hse06_ev": {"mean": 0.9, "standard_deviation": 0.07, "sites": 6}, "cells_found_to_trap_one_electron_stably_with_nothing_added_in_hse06": "6 of 6", "level_of_that_electron_above_valence_edge_in_hse06_ev": {"mean": 4.99, "standard_deviation": 0.14, "sites": 6}}, "run_times": ["a batch of r²SCAN relaxations in our DFT code, 106 runs (105 atoms): 13 to 472 s each on 16 vCPUs (AMD EPYC, Intel Xeon).", "a batch of HSE06 relaxations in our DFT code, 33 runs (105 atoms): 36 to 530 s each on 16 vCPUs (AMD EPYC, Intel Xeon).", "a batch of HSE06 single points in our DFT code, 6 runs (105 atoms): 68 to 197 s each on 16 vCPUs (AMD EPYC)."]}